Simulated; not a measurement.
{"material": "Nb₃In on GaSb(001)", "family": "metallic compounds on III–V and II–VI semiconductors", "design": {"semiconductor": "GaSb", "face": "(001)", "contact": "Nb3In"}, "name": "Nb₃In on GaSb(001)", "semiconductor": "GaSb", "semiconductor_face": "(001)", "contact": "Nb3In", "contact_structure": "relaxed from COD 1538629", "contact_space_group": "Pm-3n", "spin": "none, so any magnetic order is left out", "terminating_element": null, "segregated_element": null, "method": "Periodic cells of alternating semiconductor and contact, each with two interfaces and its own orientation of the contact, which takes the strain. The learned potential PET-MAD chose each cell's endings and arrangement. Our DFT code then relaxed all but the semiconductor's middle in r²SCAN (PAW, 480 eV). A barrier joins r²SCAN's Fermi level to the bulk's HSE06 band edges through the electrostatic potential in that middle, with spin–orbit coupling in the valence edge. It and the interface energy are means of the cell's two interfaces. The interface energy is against the bulk semiconductor and the strained contact, whose strain energy is the learned potential's, at the chemical potentials given, which are in the middle of any range that is left free, and against the pure element for any added atoms. That with no reservoir has each cell at the potentials that favour it least, of those that the two crystals allow. A relaxation has settled once its forces are under 0.12 eV/Å and the next step promises under 0.03 eV, or once they are under 0.35 eV/Å and two steps have gained under 0.03 eV.", "check_against_measurements": {"summary": "This method failed its comparison with measurements on such contacts. Against 47 published barriers of cleanly laid contacts on III–V crystals, nearly all pure metals and two on an antimony-covered face, it was 0.30 eV off (root mean square), and 0.19 eV too low on average. The difference between two contacts on one crystal was 0.22 eV off, which is worse than the 0.17 eV of predicting none, though the difference between two semiconductors under one metal did beat that. These compounds, the ordered alloys and interface energies are unchecked. So these values are this method's, and aren't known to be a real contact's.", "properties": {}}, "notes": ["with one cell, the barrier is that of the arrangement found, and another search could give a different one", "every interface is clean and at 0 K; the search lets the outer 3 to 4 Å of each crystal mix, which for a reactive metal can take up most or all of the contact, as that may be only 11 Å thick", "the search is short and can miss the lowest arrangement, and the barriers have no image lowering or band bending", "the k-mesh is shifted to leave out the zone's centre, so states at a band's very edge aren't sampled; a negative barrier means that the Fermi level lies in the band, and its size is rough", "VASP supplied the band edges' small steps from the k-mesh to the true extrema, and the spin–orbit shift"], "caution": "Some of these results are doubtful; see the notes after them.", "electron_barrier_eV": 0.45, "hole_barrier_eV": 0.09, "hse06_band_gap_eV": 0.54, "interface_energy_J_per_m2": 0.31, "interface_energy_with_no_reservoir_J_per_m2": 0.45, "values_are": "means over the cells", "cells_without_a_result": 0, "barrier_standard_error_eV": 0.14, "barrier_standard_error_is": "from the 0.14 eV by which such a contact's cells usually scatter", "chemical_potentials_against_the_elements_eV": {"Ga": -0.23, "Sb": -0.23, "Nb": -0.03, "In": -0.1}, "cells": [{"contact_face": "(110)", "contact_strains_percent": [0.1, -5.7], "area_angstrom2": 112.8, "formula": "Ga48In18Nb72Sb54", "electron_barrier_eV": 0.45, "hole_barrier_eV": 0.09, "interface_energy_J_per_m2": 0.31, "rough_electron_barriers_at_the_semiconductors_upper_and_lower_faces_from_the_field_in_its_middle_eV": [0.37, 0.52], "k_mesh": [4, 2, 1], "largest_force_eV_per_angstrom": 0.11, "relaxation_settled": true, "thickest_mixed_layer_angstrom": 0.0, "contact_atoms": 90, "contact_atoms_over_3.6_angstrom_from_the_semiconductors": 54, "structure_from_the_learned_potential": {"lattice_angstrom": [[8.672, 0.0, 0.0], [0.0, 13.008, 0.0], [-0.687, 2.13, 40.457]], "species": ["In", "In", "In", "In", "In", "In", "Nb", "Nb", "Nb", "Nb", "Nb", "Nb", "Nb", "Nb", "Nb", "Nb", "Nb", "Nb", "Nb", "Nb", "Nb", "Nb", "Nb", "Nb", "Sb", "Sb", "Sb", "Sb", "Sb", "Sb", "Ga", "Ga", "Ga", "Ga", "Ga", "Ga", "Sb", "Sb", "Sb", "Sb", "Sb", "Sb", "Ga", "Ga", "Ga", "Ga", "Ga", "Ga", "Sb", "Sb", "Sb", "Sb", "Sb", "Sb", "Ga", "Ga", "Ga", "Ga", "Ga", "Ga", "Sb", "Sb", "Sb", "Sb", "Sb", "Sb", "Ga", "Ga", "Ga", "Ga", "Ga", "Ga", "Sb", "Sb", "Sb", "Sb", "Sb", "Sb", "Ga", "Ga", "Ga", "Ga", "Ga", "Ga", "Sb", "Sb", "Sb", "Sb", "Sb", "Sb", "Ga", "Ga", "Ga", "Ga", "Ga", "Ga", "Sb", "Sb", "Sb", "Sb", "Sb", "Sb", "Ga", "Ga", "Ga", "Ga", "Ga", "Ga", "Sb", "Sb", "Sb", "Sb", "Sb", "Sb", "Ga", "Ga", "Ga", "Ga", "Ga", "Ga", "Sb", "Sb", "Sb", "Sb", "Sb", "Sb", "Nb", "Nb", "Nb", "Nb", "Nb", "Nb", "Nb", "Nb", "Nb", "Nb", "Nb", "Nb", "Nb", "Nb", "Nb", "Nb", "Nb", "Nb", "In", "In", "In", "In", "In", "In", "Nb", "Nb", "Nb", "Nb", "Nb", "Nb", "Nb", "Nb", "Nb", "Nb", "Nb", "Nb", "Nb", "Nb", "Nb", "Nb", "Nb", "Nb", "In", "In", "In", "In", "In", "In", "Nb", "Nb", "Nb", "Nb", "Nb", "Nb", "Nb", "Nb", "Nb", "Nb", "Nb", "Nb", "Nb", "Nb", "Nb", "Nb", "Nb", "Nb"], "cartesian_positions_angstrom": [[6.546, 6.53, -17.298], [2.12, 6.55, -17.289], [0.761, 2.181, -17.229], [7.904, 10.894, -17.224], [3.619, 10.876, -17.156], [5.041, 2.194, -17.163], [8.614, 8.204, -16.253], [0.051, 4.876, -16.251], [2.853, 3.872, -16.204], [5.813, 9.205, -16.206], [5.717, 12.517, -16.117], [2.946, 0.56, -16.116], [4.334, 6.533, -15.493], [5.846, 4.385, -15.409], [8.672, 0.034, -15.384], [2.82, 8.688, -15.4], [7.264, 2.237, -15.31], [1.4, 10.831, -15.296], [1.511, 2.639, -14.318], [7.16, 10.439, -14.317], [7.145, 6.906, -14.311], [1.524, 6.158, -14.306], [4.315, 11.245, -14.017], [4.352, 1.822, -14.012], [4.945, 8.511, -13.511], [3.733, 4.559, -13.501], [6.578, 0.14, -13.451], [2.094, 12.939, -13.448], [8.068, 4.334, -13.469], [0.597, 8.731, -13.463], [6.647, 6.653, -11.652], [2.027, 6.371, -11.646], [5.847, 10.948, -11.545], [2.852, 2.069, -11.533], [3.085, 10.935, -11.44], [5.589, 2.084, -11.415], [6.383, 4.372, -10.11], [2.296, 8.653, -10.11], [2.149, 4.234, -10.004], [6.526, 8.786, -10.0], [2.264, 12.996, -9.888], [6.413, 0.018, -9.885], [0.088, 8.728, -8.533], [8.588, 4.284, -8.534], [0.002, 0.003, -8.461], [4.298, 4.365, -8.45], [4.377, 8.645, -8.449], [4.337, 13.007, -8.269], [4.339, 2.216, -6.862], [4.336, 6.505, -6.89], [4.334, 10.793, -6.861], [-0.013, 2.171, -6.913], [0.001, 6.506, -6.983], [0.015, 10.842, -6.913], [6.504, 10.84, -5.366], [6.504, 2.168, -5.366], [6.504, 6.504, -5.366], [2.168, 10.84, -5.366], [2.168, 2.168, -5.366], [2.168, 6.504, -5.366], [6.504, 13.008, -3.833], [6.504, 4.336, -3.833], [6.504, 8.672, -3.833], [2.168, 13.008, -3.833], [2.168, 4.336, -3.833], [2.168, 8.672, -3.833], [0.0, 8.672, -2.3], [0.0, 0.0, -2.3], [0.0, 4.336, -2.3], [4.336, 8.672, -2.3], [4.336, 0.0, -2.3], [4.336, 4.336, -2.3], [0.0, 10.84, -0.766], [0.0, 2.168, -0.766], [0.0, 6.504, -0.766], [4.336, 10.84, -0.766], [4.336, 2.168, -0.766], [4.336, 6.504, -0.766], [2.168, 6.504, 0.766], [2.168, 10.84, 0.766], [2.168, 2.168, 0.766], [6.504, 6.504, 0.766], [6.504, 10.84, 0.766], [6.504, 2.168, 0.766], [2.168, 8.672, 2.3], [2.168, 13.008, 2.3], [2.168, 4.336, 2.3], [6.504, 8.672, 2.3], [6.504, 13.008, 2.3], [6.504, 4.336, 2.3], [4.336, 4.336, 3.833], [4.336, 8.672, 3.833], [4.336, 0.0, 3.833], [0.0, 4.336, 3.833], [0.0, 8.672, 3.833], [0.0, 0.0, 3.833], [4.336, 6.504, 5.366], [4.336, 10.84, 5.366], [4.336, 2.168, 5.366], [0.0, 6.504, 5.366], [0.0, 10.84, 5.366], [0.0, 2.168, 5.366], [6.49, 2.116, 6.87], [6.516, 6.555, 6.873], [6.503, 10.839, 6.908], [2.173, 2.187, 6.924], [2.163, 6.481, 6.927], [2.168, 10.844, 6.961], [6.507, 4.335, 8.258], [2.174, 4.332, 8.493], [6.556, 8.684, 8.467], [6.446, 12.995, 8.46], [2.234, 0.028, 8.53], [2.095, 8.647, 8.528], [8.659, 0.266, 9.953], [4.335, 8.422, 9.958], [8.572, 4.249, 9.968], [4.446, 4.402, 9.975], [8.616, 8.47, 10.285], [4.389, 0.201, 10.278], [8.644, 10.966, 11.564], [4.431, 10.72, 11.572], [5.868, 2.284, 11.646], [7.191, 6.368, 11.643], [2.822, 6.43, 11.734], [1.572, 2.233, 11.742], [2.336, 12.536, 12.435], [2.06, 9.142, 12.439], [5.136, 8.136, 12.56], [7.928, 0.533, 12.571], [8.115, 3.871, 12.609], [4.941, 4.783, 12.613], [7.983, 8.663, 13.311], [5.085, 0.003, 13.335], [6.536, 10.841, 13.559], [2.191, 4.333, 13.675], [3.695, 2.196, 13.7], [0.693, 6.468, 13.69], [0.795, 11.387, 14.316], [3.594, 10.29, 14.319], [3.659, 7.059, 14.448], [0.731, 1.616, 14.458], [6.518, 5.985, 14.467], [6.537, 2.682, 14.472], [2.955, 12.974, 15.392], [1.426, 8.702, 15.39], [5.846, 8.69, 15.404], [7.221, 12.99, 15.416], [8.669, 4.299, 15.529], [4.382, 4.368, 15.529], [7.984, 10.379, 16.448], [2.175, 6.039, 16.457], [5.089, 1.668, 16.472], [7.97, 6.998, 16.467], [2.207, 2.633, 16.47], [5.079, 11.305, 16.448], [5.108, 6.548, 17.334], [7.959, 2.122, 17.357], [2.197, 10.838, 17.276], [6.525, 4.322, 17.494], [0.764, 13.004, 17.396], [3.629, 8.678, 17.384], [6.522, 9.165, 18.3], [0.744, 4.795, 18.355], [3.616, 0.467, 18.299], [0.773, 8.196, 18.304], [3.656, 3.856, 18.357], [6.548, 12.522, 18.305], [2.924, 6.511, 19.33], [5.788, 2.15, 19.37], [0.047, 10.86, 19.316], [7.259, 6.498, 19.343], [1.48, 2.148, 19.359], [4.355, 10.838, 19.32], [5.108, 8.204, 20.326], [7.996, 3.835, 20.371], [2.227, 12.527, 20.384], [5.065, 4.818, 20.382], [7.954, 0.482, 20.379], [2.179, 9.151, 20.337], [2.226, 4.328, 21.258], [5.06, 12.999, 21.261], [7.988, 8.678, 21.183], [3.639, 2.158, 21.412], [6.541, 10.859, 21.324], [0.751, 6.481, 21.338], [3.643, 6.988, 22.223], [6.524, 2.674, 22.252], [0.74, 11.372, 22.218], [6.55, 5.964, 22.226], [0.769, 1.648, 22.254], [3.65, 10.347, 22.219]]}, "structure_relaxed_in_r2scan": {"lattice_angstrom": [[8.672, 0.0, 0.0], [0.0, 13.008, 0.0], [-0.691, 2.135, 40.433]], "species": ["In", "In", "In", "In", "In", "In", "Nb", "Nb", "Nb", "Nb", "Nb", "Nb", "Nb", "Nb", "Nb", "Nb", "Nb", "Nb", "Nb", "Nb", "Nb", "Nb", "Nb", "Nb", "Sb", "Sb", "Sb", "Sb", "Sb", "Sb", "Ga", "Ga", "Ga", "Ga", "Ga", "Ga", "Sb", "Sb", "Sb", "Sb", "Sb", "Sb", "Ga", "Ga", "Ga", "Ga", "Ga", "Ga", "Sb", "Sb", "Sb", "Sb", "Sb", "Sb", "Ga", "Ga", "Ga", "Ga", "Ga", "Ga", "Sb", "Sb", "Sb", "Sb", "Sb", "Sb", "Ga", "Ga", "Ga", "Ga", "Ga", "Ga", "Sb", "Sb", "Sb", "Sb", "Sb", "Sb", "Ga", "Ga", "Ga", "Ga", "Ga", "Ga", "Sb", "Sb", "Sb", "Sb", "Sb", "Sb", "Ga", "Ga", "Ga", "Ga", "Ga", "Ga", "Sb", "Sb", "Sb", "Sb", "Sb", "Sb", "Ga", "Ga", "Ga", "Ga", "Ga", "Ga", "Sb", "Sb", "Sb", "Sb", "Sb", "Sb", "Ga", "Ga", "Ga", "Ga", "Ga", "Ga", "Sb", "Sb", "Sb", "Sb", "Sb", "Sb", "Nb", "Nb", "Nb", "Nb", "Nb", "Nb", "Nb", "Nb", "Nb", "Nb", "Nb", "Nb", "Nb", "Nb", "Nb", "Nb", "Nb", "Nb", "In", "In", "In", "In", "In", "In", "Nb", "Nb", "Nb", "Nb", "Nb", "Nb", "Nb", "Nb", "Nb", "Nb", "Nb", "Nb", "Nb", "Nb", "Nb", "Nb", "Nb", "Nb", "In", "In", "In", "In", "In", "In", "Nb", "Nb", "Nb", "Nb", "Nb", "Nb", "Nb", "Nb", "Nb", "Nb", "Nb", "Nb", "Nb", "Nb", "Nb", "Nb", "Nb", "Nb"], "cartesian_positions_angstrom": [[6.536, 6.506, -17.268], [2.136, 6.566, -17.264], [0.765, 2.148, -17.227], [7.902, 10.916, -17.222], [3.624, 10.853, -17.148], [5.045, 2.211, -17.156], [8.598, 8.212, -16.257], [0.074, 4.859, -16.253], [2.823, 3.863, -16.21], [5.846, 9.202, -16.208], [5.701, 12.518, -16.086], [2.97, 0.546, -16.089], [4.335, 6.533, -15.441], [5.845, 4.363, -15.324], [8.672, 0.03, -15.319], [2.822, 8.702, -15.316], [7.28, 2.245, -15.312], [1.388, 10.816, -15.303], [1.503, 2.624, -14.29], [7.168, 10.445, -14.286], [7.154, 6.871, -14.313], [1.515, 6.186, -14.308], [4.279, 11.261, -14.036], [4.396, 1.797, -14.042], [5.021, 8.541, -13.51], [3.654, 4.516, -13.51], [6.553, 0.124, -13.428], [2.123, 12.943, -13.43], [8.105, 4.345, -13.452], [0.561, 8.711, -13.451], [6.662, 6.644, -11.658], [2.006, 6.385, -11.653], [5.861, 10.898, -11.568], [2.827, 2.132, -11.561], [3.167, 10.959, -11.396], [5.51, 2.066, -11.392], [6.377, 4.35, -10.139], [2.297, 8.675, -10.137], [2.145, 4.267, -9.99], [6.523, 8.759, -9.991], [2.259, 13.021, -9.917], [6.408, -0.0, -9.912], [0.099, 8.733, -8.537], [8.572, 4.284, -8.536], [-0.001, 0.004, -8.481], [4.309, 4.366, -8.448], [4.362, 8.647, -8.445], [4.333, 13.01, -8.282], [4.339, 2.217, -6.865], [4.336, 6.506, -6.888], [4.332, 10.796, -6.864], [-0.014, 2.167, -6.919], [-0.0, 6.508, -6.989], [0.014, 10.849, -6.92], [6.504, 10.84, -5.366], [6.504, 2.168, -5.366], [6.504, 6.504, -5.366], [2.168, 10.84, -5.366], [2.168, 2.168, -5.366], [2.168, 6.504, -5.366], [6.504, 13.008, -3.833], [6.504, 4.336, -3.833], [6.504, 8.672, -3.833], [2.168, 13.008, -3.833], [2.168, 4.336, -3.833], [2.168, 8.672, -3.833], [0.0, 8.672, -2.3], [0.0, 0.0, -2.3], [0.0, 4.336, -2.3], [4.336, 8.672, -2.3], [4.336, 0.0, -2.3], [4.336, 4.336, -2.3], [0.0, 10.84, -0.766], [0.0, 2.168, -0.766], [0.0, 6.504, -0.766], [4.336, 10.84, -0.766], [4.336, 2.168, -0.766], [4.336, 6.504, -0.766], [2.168, 6.504, 0.766], [2.168, 10.84, 0.766], [2.168, 2.168, 0.766], [6.504, 6.504, 0.766], [6.504, 10.84, 0.766], [6.504, 2.168, 0.766], [2.168, 8.672, 2.3], [2.168, 13.008, 2.3], [2.168, 4.336, 2.3], [6.504, 8.672, 2.3], [6.504, 13.008, 2.3], [6.504, 4.336, 2.3], [4.336, 4.336, 3.833], [4.336, 8.672, 3.833], [4.336, 0.0, 3.833], [0.0, 4.336, 3.833], [0.0, 8.672, 3.833], [0.0, 0.0, 3.833], [4.336, 6.504, 5.366], [4.336, 10.84, 5.366], [4.336, 2.168, 5.366], [0.0, 6.504, 5.366], [0.0, 10.84, 5.366], [0.0, 2.168, 5.366], [6.483, 2.121, 6.869], [6.524, 6.548, 6.871], [6.503, 10.837, 6.888], [2.174, 2.174, 6.922], [2.164, 6.495, 6.926], [2.167, 10.846, 6.959], [6.506, 4.334, 8.294], [2.171, 4.333, 8.48], [6.637, 8.695, 8.454], [6.359, 12.982, 8.446], [2.164, 0.022, 8.539], [2.158, 8.656, 8.54], [8.551, 0.273, 9.933], [4.435, 8.413, 9.942], [8.596, 4.237, 9.977], [4.418, 4.417, 9.982], [8.681, 8.484, 10.3], [4.321, 0.198, 10.294], [8.635, 10.992, 11.595], [4.44, 10.699, 11.603], [5.871, 2.274, 11.659], [7.184, 6.383, 11.654], [2.839, 6.468, 11.72], [1.552, 2.194, 11.721], [2.368, 12.529, 12.412], [2.031, 9.154, 12.414], [5.101, 8.092, 12.564], [7.964, 0.577, 12.564], [8.116, 3.87, 12.602], [4.944, 4.789, 12.6], [7.986, 8.675, 13.336], [5.086, -0.007, 13.366], [6.538, 10.84, 13.602], [2.192, 4.331, 13.594], [3.679, 2.193, 13.7], [0.708, 6.468, 13.695], [0.805, 11.357, 14.341], [3.589, 10.315, 14.343], [3.678, 7.039, 14.458], [0.719, 1.631, 14.463], [6.504, 5.979, 14.467], [6.555, 2.684, 14.469], [2.941, 12.991, 15.407], [1.447, 8.682, 15.401], [5.835, 8.698, 15.432], [7.243, 12.983, 15.437], [8.684, 4.308, 15.524], [4.372, 4.353, 15.52], [8.0, 10.372, 16.459], [2.18, 6.02, 16.448], [5.102, 1.674, 16.456], [7.967, 6.982, 16.456], [2.204, 2.641, 16.453], [5.072, 11.319, 16.455], [5.099, 6.555, 17.315], [7.965, 2.116, 17.336], [2.196, 10.829, 17.246], [6.523, 4.322, 17.491], [0.768, 13.017, 17.416], [3.633, 8.67, 17.406], [6.522, 9.171, 18.315], [0.733, 4.797, 18.357], [3.619, 0.466, 18.285], [0.765, 8.197, 18.287], [3.666, 3.863, 18.346], [6.552, 12.513, 18.318], [2.92, 6.503, 19.33], [5.785, 2.151, 19.359], [0.056, 10.854, 19.324], [7.252, 6.504, 19.341], [1.49, 2.154, 19.353], [4.348, 10.84, 19.321], [5.094, 8.21, 20.329], [7.992, 3.842, 20.348], [2.234, 12.54, 20.395], [5.064, 4.802, 20.39], [7.959, 0.484, 20.357], [2.178, 9.133, 20.335], [2.223, 4.319, 21.239], [5.059, 13.005, 21.242], [7.984, 8.681, 21.188], [3.646, 2.164, 21.438], [6.536, 10.858, 21.335], [0.752, 6.484, 21.347], [3.625, 6.997, 22.225], [6.509, 2.676, 22.224], [0.724, 11.356, 22.215], [6.562, 5.984, 22.222], [0.781, 1.637, 22.229], [3.666, 10.347, 22.222]]}}], "notes_on_the_results": {"notes": ["in cell 1 the two interfaces together are rich in the semiconductor's anions, as the search could choose among a face's endings and add atoms; a real contact with fewer to draw on could have another barrier", "the search could add or remove atoms at the chemical potentials given, as if from a reservoir, and the interface energy includes what that gained; had the two crystals been their only source, with pure elements left over, the same cells would give 0.45 J/m², or less if those elements reacted in turn", "the calculated gap is 0.2 to 0.4 eV narrower than the measured one"]}, "run_times": ["structure search with the learned potential PET-MAD (192 atoms): 879 s on 16 vCPUs (AMD EPYC).", "r²SCAN relaxation in our DFT code (192 atoms): 113 s on 60 vCPUs (Intel Xeon).", "r²SCAN single point in our DFT code (192 atoms): 500 s on 60 vCPUs (Intel Xeon)."]}